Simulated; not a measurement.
{"material": "Rh₂Sn on GaAs(001)", "family": "metallic compounds on III–V and II–VI semiconductors", "design": {"semiconductor": "GaAs", "face": "(001)", "contact": "Rh2Sn"}, "name": "Rh₂Sn on GaAs(001)", "semiconductor": "GaAs", "semiconductor_face": "(001)", "contact": "Rh2Sn", "contact_structure": "relaxed from COD 1522864", "contact_space_group": "Pnma", "spin": "none, so any magnetic order is left out", "terminating_element": null, "segregated_element": null, "method": "Periodic cells of alternating semiconductor and contact, each with two interfaces and its own orientation of the contact, which takes the strain. The learned potential PET-MAD chose each cell's endings and arrangement. Our DFT code then relaxed all but the semiconductor's middle in r²SCAN (PAW, 480 eV). A barrier joins r²SCAN's Fermi level to the bulk's HSE06 band edges through the electrostatic potential in that middle, with spin–orbit coupling in the valence edge. It and the interface energy are means of the cell's two interfaces. The interface energy is against the bulk semiconductor and the strained contact, whose strain energy is the learned potential's, at the chemical potentials given, which are in the middle of any range that is left free, and against the pure element for any added atoms. That with no reservoir has each cell at the potentials that favour it least, of those that the two crystals allow. A relaxation has settled once its forces are under 0.12 eV/Å and the next step promises under 0.03 eV, or once they are under 0.35 eV/Å and two steps have gained under 0.03 eV.", "check_against_measurements": {"summary": "This method failed its comparison with measurements on such contacts. Against 47 published barriers of cleanly laid contacts on III–V crystals, nearly all pure metals and two on an antimony-covered face, it was 0.30 eV off (root mean square), and 0.19 eV too low on average. The difference between two contacts on one crystal was 0.22 eV off, which is worse than the 0.17 eV of predicting none, though the difference between two semiconductors under one metal did beat that. These compounds, the ordered alloys and interface energies are unchecked. So these values are this method's, and aren't known to be a real contact's.", "properties": {}}, "notes": ["arsenic's chemical potential is against its layers as r²SCAN relaxed them, which lie much further apart than in grey arsenic", "every interface is clean and at 0 K; the search lets the outer 3 to 4 Å of each crystal mix, which for a reactive metal can take up most or all of the contact, as that may be only 11 Å thick", "the search is short and can miss the lowest arrangement, and the barriers have no image lowering or band bending", "the k-mesh is shifted to leave out the zone's centre, so states at a band's very edge aren't sampled; a negative barrier means that the Fermi level lies in the band, and its size is rough", "VASP supplied the band edges' small steps from the k-mesh to the true extrema, and the spin–orbit shift"], "electron_barrier_eV": 0.74, "hole_barrier_eV": 0.49, "hse06_band_gap_eV": 1.23, "interface_energy_J_per_m2": 0.58, "interface_energy_with_no_reservoir_J_per_m2": 0.61, "values_are": "means over the cells", "cells_without_a_result": 0, "barrier_standard_error_eV": 0.1, "barrier_standard_error_is": "from the 0.14 eV by which such a contact's cells usually scatter", "chemical_potentials_against_the_elements_eV": {"Ga": -0.45, "As": -0.45, "Rh": -0.31, "Sn": -0.62}, "cells": [{"contact_face": "(100)", "contact_strains_percent": [-0.4, -5.1], "area_angstrom2": 64.3, "formula": "As36Ga36Rh49Sn24", "electron_barrier_eV": 0.75, "hole_barrier_eV": 0.47, "interface_energy_J_per_m2": 0.38, "rough_electron_barriers_at_the_semiconductors_upper_and_lower_faces_from_the_field_in_its_middle_eV": [0.65, 0.86], "k_mesh": [4, 4, 1], "largest_force_eV_per_angstrom": 0.116, "relaxation_settled": true, "thickest_mixed_layer_angstrom": 0.8, "contact_atoms": 73, "contact_atoms_over_3.6_angstrom_from_the_semiconductors": 48, "structure_from_the_learned_potential": {"lattice_angstrom": [[8.019, 0.0, 0.0], [0.0, 8.019, 0.0], [3.616, 2.012, 43.1]], "species": ["Rh", "Rh", "Rh", "Rh", "Rh", "Rh", "Sn", "Sn", "Sn", "Sn", "Rh", "Rh", "Rh", "Rh", "As", "As", "As", "As", "Ga", "Ga", "Ga", "Ga", "As", "As", "As", "As", "Ga", "Ga", "Ga", "Ga", "As", "As", "As", "As", "Ga", "Ga", "Ga", "Ga", "As", "As", "As", "As", "Ga", "Ga", "Ga", "Ga", "As", "As", "As", "As", "Ga", "Ga", "Ga", "Ga", "As", "As", "As", "As", "Ga", "Ga", "Ga", "Ga", "As", "As", "As", "As", "Ga", "Ga", "Ga", "Ga", "As", "As", "As", "As", "Ga", "Ga", "Ga", "Ga", "As", "As", "As", "As", "Rh", "Ga", "Ga", "Ga", "Ga", "Rh", "Rh", "Rh", "Rh", "Sn", "Sn", "Sn", "Sn", "Rh", "Rh", "Rh", "Rh", "Rh", "Rh", "Rh", "Rh", "Sn", "Sn", "Sn", "Sn", "Rh", "Rh", "Rh", "Rh", "Rh", "Rh", "Rh", "Rh", "Sn", "Sn", "Sn", "Sn", "Rh", "Rh", "Rh", "Rh", "Rh", "Rh", "Rh", "Rh", "Sn", "Sn", "Sn", "Sn", "Rh", "Rh", "Rh", "Rh", "Rh", "Rh", "Rh", "Rh", "Sn", "Sn", "Sn", "Sn", "Rh", "Rh"], "cartesian_positions_angstrom": [[3.013, 8.014, -15.574], [3.013, 4.004, -15.574], [7.431, 1.998, -14.822], [7.431, 6.008, -14.822], [4.602, 1.999, -14.422], [4.602, 6.009, -14.422], [1.961, 2.002, -14.014], [1.961, 6.011, -14.014], [6.028, 4.004, -13.455], [6.028, 8.014, -13.455], [0.449, 4.007, -12.832], [0.449, 8.016, -12.832], [3.513, 8.016, -12.773], [3.513, 4.007, -12.773], [3.916, 2.002, -11.38], [3.916, 6.012, -11.381], [0.109, 6.011, -11.393], [0.109, 2.001, -11.393], [6.024, 6.009, -10.021], [6.024, 2.0, -10.021], [2.0, 6.006, -9.845], [2.0, 1.996, -9.845], [6.018, 4.004, -8.569], [6.018, 8.014, -8.569], [2.007, 4.002, -8.452], [2.007, 8.011, -8.452], [7.998, -0.002, -7.097], [7.998, 4.008, -7.097], [4.036, 4.008, -7.097], [4.036, -0.002, -7.097], [4.023, 6.012, -5.667], [4.023, 2.002, -5.667], [8.007, 6.012, -5.666], [8.007, 2.003, -5.666], [6.015, 2.005, -4.253], [6.015, 6.015, -4.253], [2.005, 2.005, -4.253], [2.005, 6.015, -4.253], [6.015, 4.01, -2.835], [6.015, 0.0, -2.835], [2.005, 4.01, -2.835], [2.005, 0.0, -2.835], [0.0, 0.0, -1.418], [0.0, 4.01, -1.418], [4.01, 0.0, -1.418], [4.01, 4.01, -1.418], [0.0, 2.005, 0.0], [0.0, 6.015, 0.0], [4.01, 2.005, 0.0], [4.01, 6.015, 0.0], [2.005, 6.015, 1.418], [2.005, 2.005, 1.418], [6.015, 6.015, 1.418], [6.015, 2.005, 1.418], [2.005, 0.0, 2.835], [2.005, 4.01, 2.835], [6.015, 0.0, 2.835], [6.015, 4.01, 2.835], [4.01, 4.01, 4.253], [4.01, 0.0, 4.253], [8.019, 4.01, 4.253], [8.019, 0.0, 4.253], [4.008, 6.014, 5.658], [4.005, 2.005, 5.658], [8.019, 6.014, 5.741], [8.018, 2.004, 5.646], [6.024, 2.01, 7.046], [1.988, 2.007, 7.054], [5.953, 6.019, 7.13], [2.063, 6.018, 7.132], [5.952, 0.047, 8.519], [5.951, 3.971, 8.52], [2.06, 0.041, 8.528], [2.06, 3.972, 8.527], [-0.008, 0.006, 9.82], [-0.008, 4.015, 9.82], [4.009, 0.694, 9.916], [4.009, 3.325, 9.918], [0.007, 2.009, 11.179], [7.985, 6.019, 11.196], [4.008, 7.525, 12.087], [4.005, 4.506, 12.087], [3.992, 2.004, 12.233], [6.216, 6.019, 12.876], [1.723, 6.019, 12.876], [6.349, 2.008, 12.878], [1.636, 2.008, 12.929], [5.456, 3.996, 13.972], [5.457, 0.02, 13.975], [2.59, 8.011, 13.958], [2.588, 4.024, 13.958], [7.974, 4.022, 14.618], [7.975, 8.013, 14.619], [3.998, 2.007, 15.285], [4.006, 6.016, 15.373], [1.385, 6.017, 15.543], [1.364, 2.007, 15.552], [6.546, 6.016, 15.912], [6.546, 2.007, 15.915], [2.958, 3.991, 16.817], [2.958, 0.02, 16.818], [0.173, 4.017, 17.256], [0.173, -0.005, 17.257], [5.59, 4.003, 17.445], [5.59, 0.009, 17.445], [1.555, 2.006, 18.258], [1.566, 6.016, 18.249], [4.191, 2.005, 18.426], [4.198, 6.015, 18.404], [6.957, 2.006, 18.89], [6.958, 6.016, 18.892], [2.617, 4.012, 19.662], [2.617, -0.001, 19.662], [5.386, 4.012, 20.133], [5.386, 0.002, 20.133], [8.008, 4.012, 20.316], [8.008, 0.001, 20.316], [4.004, 2.006, 21.114], [4.003, 6.016, 21.108], [1.378, 2.006, 21.295], [1.378, 6.016, 21.295], [6.624, 2.006, 21.766], [6.624, 6.016, 21.766], [2.961, 4.011, 22.531], [2.961, -0.001, 22.532], [0.185, 4.01, 23.0], [0.185, 0.001, 23.0], [5.583, 4.011, 23.195], [5.583, 0.0, 23.195], [1.574, 2.006, 23.98], [1.573, 6.015, 23.979], [4.199, 2.005, 24.175], [4.199, 6.015, 24.175], [6.961, 2.006, 24.645], [6.96, 6.016, 24.644], [2.633, 4.01, 25.388], [2.633, -0.0, 25.388], [5.389, 4.011, 25.894], [5.389, 0.002, 25.894], [8.012, 4.011, 26.034], [8.012, 0.002, 26.034], [4.026, 2.006, 26.87], [4.026, 6.016, 26.87], [1.398, 2.005, 26.99], [1.398, 6.015, 26.99]]}, "structure_relaxed_in_r2scan": {"lattice_angstrom": [[8.019, 0.0, 0.0], [0.0, 8.019, 0.0], [3.663, 2.01, 43.075]], "species": ["Rh", "Rh", "Rh", "Rh", "Rh", "Rh", "Sn", "Sn", "Sn", "Sn", "Rh", "Rh", "Rh", "Rh", "As", "As", "As", "As", "Ga", "Ga", "Ga", "Ga", "As", "As", "As", "As", "Ga", "Ga", "Ga", "Ga", "As", "As", "As", "As", "Ga", "Ga", "Ga", "Ga", "As", "As", "As", "As", "Ga", "Ga", "Ga", "Ga", "As", "As", "As", "As", "Ga", "Ga", "Ga", "Ga", "As", "As", "As", "As", "Ga", "Ga", "Ga", "Ga", "As", "As", "As", "As", "Ga", "Ga", "Ga", "Ga", "As", "As", "As", "As", "Ga", "Ga", "Ga", "Ga", "As", "As", "As", "As", "Rh", "Ga", "Ga", "Ga", "Ga", "Rh", "Rh", "Rh", "Rh", "Sn", "Sn", "Sn", "Sn", "Rh", "Rh", "Rh", "Rh", "Rh", "Rh", "Rh", "Rh", "Sn", "Sn", "Sn", "Sn", "Rh", "Rh", "Rh", "Rh", "Rh", "Rh", "Rh", "Rh", "Sn", "Sn", "Sn", "Sn", "Rh", "Rh", "Rh", "Rh", "Rh", "Rh", "Rh", "Rh", "Sn", "Sn", "Sn", "Sn", "Rh", "Rh", "Rh", "Rh", "Rh", "Rh", "Rh", "Rh", "Sn", "Sn", "Sn", "Sn", "Rh", "Rh"], "cartesian_positions_angstrom": [[2.933, 8.013, -15.532], [2.932, 4.004, -15.532], [7.374, 1.999, -14.742], [7.374, 6.01, -14.742], [4.54, 1.999, -14.399], [4.54, 6.009, -14.399], [1.927, 1.998, -14.03], [1.927, 6.008, -14.03], [5.966, 4.004, -13.446], [5.966, 8.014, -13.448], [0.382, 4.004, -12.818], [0.381, 8.013, -12.817], [3.497, 8.014, -12.652], [3.497, 4.005, -12.653], [4.004, 2.0, -11.392], [4.004, 6.009, -11.392], [0.094, 6.009, -11.41], [0.094, 2.0, -11.41], [6.062, 6.01, -10.018], [6.062, 2.0, -10.018], [2.018, 6.008, -9.905], [2.018, 1.999, -9.905], [6.037, 4.005, -8.571], [6.037, 8.015, -8.572], [2.023, 4.004, -8.494], [2.023, 8.014, -8.494], [8.017, -0.003, -7.107], [8.017, 4.007, -7.107], [4.045, 4.007, -7.11], [4.045, -0.003, -7.11], [4.022, 6.012, -5.68], [4.022, 2.002, -5.68], [8.017, 6.012, -5.677], [8.017, 2.002, -5.677], [6.015, 2.005, -4.253], [6.015, 6.015, -4.253], [2.005, 2.005, -4.253], [2.005, 6.015, -4.253], [6.015, 4.01, -2.835], [6.015, 0.0, -2.835], [2.005, 4.01, -2.835], [2.005, 0.0, -2.835], [0.0, 0.0, -1.418], [0.0, 4.01, -1.418], [4.01, 0.0, -1.418], [4.01, 4.01, -1.418], [0.0, 2.005, 0.0], [0.0, 6.015, 0.0], [4.01, 2.005, 0.0], [4.01, 6.015, 0.0], [2.005, 6.015, 1.418], [2.005, 2.005, 1.418], [6.015, 6.015, 1.418], [6.015, 2.005, 1.418], [2.005, 0.0, 2.835], [2.005, 4.01, 2.835], [6.015, 0.0, 2.835], [6.015, 4.01, 2.835], [4.01, 4.01, 4.253], [4.01, 0.0, 4.253], [8.019, 4.01, 4.253], [8.019, 0.0, 4.253], [4.009, 6.015, 5.649], [4.007, 2.005, 5.655], [8.018, 6.015, 5.736], [8.021, 2.005, 5.646], [6.027, 2.006, 7.045], [1.992, 2.005, 7.057], [5.95, 6.015, 7.12], [2.068, 6.014, 7.123], [5.948, 0.036, 8.506], [5.949, 3.975, 8.506], [2.062, 0.031, 8.52], [2.063, 3.979, 8.52], [-0.011, -0.015, 9.814], [-0.01, 4.025, 9.815], [4.012, 0.608, 9.965], [4.012, 3.4, 9.965], [0.007, 2.005, 11.122], [7.997, 6.015, 11.219], [4.064, 7.488, 12.114], [4.065, 4.539, 12.114], [3.984, 2.004, 12.136], [6.247, 6.014, 12.943], [1.747, 6.014, 12.902], [6.334, 2.005, 12.782], [1.646, 2.005, 12.865], [5.496, 3.931, 13.996], [5.496, 0.078, 13.996], [2.596, 8.048, 13.947], [2.596, 3.981, 13.947], [8.002, 3.989, 14.623], [8.002, 8.039, 14.623], [3.996, 2.005, 15.348], [4.0, 6.013, 15.376], [1.389, 6.014, 15.567], [1.368, 2.004, 15.622], [6.566, 6.014, 15.853], [6.559, 2.004, 15.961], [2.946, 4.008, 16.842], [2.946, 0.0, 16.841], [0.147, 4.023, 17.262], [0.147, -0.015, 17.261], [5.576, 4.02, 17.43], [5.575, -0.012, 17.43], [1.555, 2.004, 18.278], [1.554, 6.014, 18.277], [4.177, 2.004, 18.443], [4.166, 6.014, 18.456], [6.961, 2.004, 18.878], [6.944, 6.014, 18.869], [2.6, 4.009, 19.702], [2.6, -0.002, 19.701], [5.382, 4.006, 20.112], [5.382, 0.002, 20.112], [7.987, 4.014, 20.314], [7.987, -0.007, 20.314], [3.986, 2.003, 21.127], [3.99, 6.013, 21.132], [1.378, 2.004, 21.326], [1.384, 6.014, 21.336], [6.608, 2.004, 21.751], [6.606, 6.014, 21.754], [2.952, 4.006, 22.575], [2.952, 0.001, 22.575], [0.162, 4.008, 22.992], [0.162, -0.001, 22.992], [5.581, 4.006, 23.183], [5.581, 0.001, 23.183], [1.571, 2.004, 24.001], [1.572, 6.013, 24.005], [4.188, 2.004, 24.185], [4.189, 6.014, 24.183], [6.96, 2.003, 24.635], [6.96, 6.013, 24.633], [2.614, 4.009, 25.423], [2.614, -0.002, 25.423], [5.385, 4.009, 25.873], [5.384, -0.002, 25.873], [7.985, 4.009, 26.043], [7.985, -0.002, 26.043], [4.005, 2.004, 26.883], [4.004, 6.013, 26.882], [1.393, 2.003, 26.984], [1.392, 6.013, 26.988]]}}, {"contact_face": "(001)", "contact_strains_percent": [2.2, 0.6], "area_angstrom2": 96.5, "formula": "As48Ga48Rh81Sn40", "electron_barrier_eV": 0.72, "hole_barrier_eV": 0.51, "interface_energy_J_per_m2": 0.78, "rough_electron_barriers_at_the_semiconductors_upper_and_lower_faces_from_the_field_in_its_middle_eV": [0.78, 0.65], "k_mesh": [6, 2, 1], "largest_force_eV_per_angstrom": 0.075, "relaxation_settled": true, "thickest_mixed_layer_angstrom": 1.2, "contact_atoms": 121, "contact_atoms_over_3.6_angstrom_from_the_semiconductors": 87, "structure_from_the_learned_potential": {"lattice_angstrom": [[4.01, 4.01, 0.0], [-12.029, 12.029, 0.0], [4.937, -1.824, 43.008]], "species": ["Rh", "Rh", "Rh", "Rh", "Sn", "Sn", "Sn", "Sn", "Rh", "Rh", "Rh", "Rh", "Rh", "Rh", "Rh", "Rh", "Sn", "Sn", "Sn", "Sn", "Rh", "Rh", "Rh", "As", "As", "Rh", "As", "As", "Rh", "Rh", "As", "Ga", "Ga", "Ga", "Ga", "Ga", "Ga", "As", "As", "As", "As", "As", "As", "Ga", "Ga", "Ga", "Ga", "Ga", "Ga", "As", "As", "As", "As", "As", "As", "Ga", "Ga", "Ga", "Ga", "Ga", "Ga", "As", "As", "As", "As", "As", "As", "Ga", "Ga", "Ga", "Ga", "Ga", "Ga", "As", "As", "As", "As", "As", "As", "Ga", "Ga", "Ga", "Ga", "Ga", "Ga", "As", "As", "As", "As", "As", "As", "Ga", "Ga", "Ga", "Ga", "Ga", "Ga", "As", "As", "As", "As", "As", "As", "Ga", "Ga", "Ga", "Ga", "Ga", "Ga", "As", "As", "As", "As", "As", "As", "Ga", "Ga", "Ga", "Ga", "Ga", "Ga", "As", "Rh", "Rh", "Rh", "Sn", "Sn", "Sn", "Sn", "Rh", "Rh", "Rh", "Rh", "Rh", "Rh", "Rh", "Rh", "Sn", "Sn", "Sn", "Sn", "Rh", "Rh", "Rh", "Rh", "Rh", "Rh", "Rh", "Rh", "Sn", "Sn", "Sn", "Sn", "Rh", "Rh", "Rh", "Rh", "Rh", "Rh", "Rh", "Rh", "Sn", "Sn", "Sn", "Sn", "Rh", "Rh", "Rh", "Rh", "Rh", "Rh", "Rh", "Rh", "Sn", "Sn", "Sn", "Sn", "Rh", "Rh", "Rh", "Rh", "Rh", "Rh", "Rh", "Rh", "Sn", "Sn", "Sn", "Sn", "Rh", "Rh", "Rh", "Rh", "Rh", "Rh", "Rh", "Rh", "Sn", "Sn", "Sn", "Sn", "Rh", "Rh", "Rh", "Rh", "Rh", "Rh", "Rh", "Rh", "Sn", "Sn", "Sn", "Sn", "Rh", "Rh", "Rh", "Rh"], "cartesian_positions_angstrom": [[-3.409, 6.791, -15.84], [-9.496, 12.677, -15.77], [-0.373, 3.754, -15.734], [-6.448, 9.744, -15.688], [-7.606, 14.581, -15.455], [1.478, 5.68, -15.446], [-4.531, 11.592, -15.383], [-1.492, 8.684, -15.405], [-0.114, 1.01, -14.458], [-2.98, 4.134, -14.457], [-9.137, 10.072, -14.361], [-6.069, 7.117, -14.332], [1.893, 2.969, -14.078], [-0.958, 6.155, -14.005], [-7.191, 12.113, -13.991], [-4.06, 9.085, -13.904], [-3.454, 6.603, -13.308], [-9.774, 12.365, -13.2], [-6.695, 9.619, -13.114], [-0.585, 3.741, -13.117], [-1.285, 8.751, -12.679], [-4.46, 11.664, -12.634], [1.668, 5.823, -12.59], [3.154, 3.953, -12.35], [-6.134, 13.361, -12.266], [0.494, 1.807, -11.756], [-0.381, 6.734, -11.75], [-3.338, 9.717, -11.692], [-8.437, 13.851, -11.596], [-5.406, 8.463, -11.174], [-4.161, 6.205, -10.86], [-5.638, 10.781, -10.541], [-1.436, 1.98, -10.152], [-1.9, 5.994, -9.9], [1.912, 2.087, -9.787], [-6.82, 14.155, -9.769], [-2.15, 9.921, -9.494], [-6.012, 8.173, -8.676], [-1.917, 3.925, -8.619], [-6.083, 12.132, -8.568], [2.038, 4.139, -8.508], [-10.086, 12.064, -8.46], [-2.01, 7.859, -8.335], [-8.029, 8.079, -7.202], [0.028, 4.052, -7.116], [-8.063, 11.944, -7.083], [-3.916, 3.983, -7.092], [-4.101, 7.989, -7.076], [3.97, 4.031, -7.02], [-8.02, 9.983, -5.66], [-8.025, 13.998, -5.683], [-4.015, 5.99, -5.669], [-4.014, 10.054, -5.73], [0.006, 2.048, -5.662], [0.014, 6.015, -5.657], [-6.015, 6.015, -4.253], [-6.015, 10.024, -4.253], [-2.005, 2.005, -4.253], [-2.005, 6.015, -4.253], [-10.024, 10.024, -4.253], [-10.024, 14.034, -4.253], [-6.015, 8.019, -2.835], [-6.015, 12.029, -2.835], [-2.005, 4.01, -2.835], [-2.005, 8.019, -2.835], [-10.024, 12.029, -2.835], [2.005, 4.01, -2.835], [-4.01, 4.01, -1.418], [-4.01, 8.019, -1.418], [0.0, 0.0, -1.418], [0.0, 4.01, -1.418], [-8.019, 8.019, -1.418], [-8.019, 12.029, -1.418], [-4.01, 6.015, 0.0], [-4.01, 10.024, 0.0], [0.0, 2.005, 0.0], [0.0, 6.015, 0.0], [-8.019, 10.024, 0.0], [-8.019, 14.034, 0.0], [-2.005, 2.005, 1.418], [-2.005, 6.015, 1.418], [-10.024, 10.024, 1.418], [2.005, 2.005, 1.418], [-6.015, 6.015, 1.418], [-6.015, 10.024, 1.418], [-2.005, 4.01, 2.835], [-2.005, 8.019, 2.835], [-10.024, 12.029, 2.835], [2.005, 4.01, 2.835], [-6.015, 8.019, 2.835], [-6.015, 12.029, 2.835], [0.0, 0.0, 4.253], [0.0, 4.01, 4.253], [-8.019, 8.019, 4.253], [-8.019, 12.029, 4.253], [-4.01, 4.01, 4.253], [-4.01, 8.019, 4.253], [-0.002, 2.019, 5.648], [-0.018, 5.986, 5.672], [-7.983, 10.028, 5.681], [-8.007, 14.038, 5.696], [-4.043, 6.033, 5.659], [-3.995, 10.009, 5.698], [-1.992, 2.091, 7.058], [-10.053, 13.983, 7.091], [-2.056, 5.959, 7.076], [-9.97, 10.134, 7.108], [-5.99, 9.948, 7.138], [-6.008, 6.054, 7.151], [-5.882, 12.033, 8.471], [-1.648, 7.96, 8.483], [2.017, 4.064, 8.493], [-2.358, 3.992, 8.548], [-10.297, 12.063, 8.597], [-6.145, 8.008, 8.705], [-8.07, 12.553, 9.398], [-3.864, 7.897, 9.393], [-0.201, 4.203, 9.464], [3.209, 3.304, 10.582], [0.091, 6.804, 10.566], [-5.635, 11.909, 10.942], [-3.646, 9.915, 11.062], [-1.964, 8.059, 11.064], [1.398, 4.823, 11.239], [-7.488, 13.626, 11.504], [-6.733, 8.776, 11.687], [-3.725, 5.793, 11.583], [-9.678, 11.69, 11.733], [-0.592, 2.636, 11.661], [-1.181, 5.363, 12.48], [1.904, 2.198, 12.626], [-7.14, 11.144, 12.738], [-4.291, 8.31, 12.701], [-0.123, 0.215, 12.885], [-3.108, 3.313, 12.845], [-6.182, 6.297, 12.913], [-9.13, 9.222, 12.995], [-1.61, 7.784, 13.859], [1.39, 4.829, 13.91], [-4.636, 10.784, 14.062], [-7.633, 13.824, 14.132], [-3.503, 5.863, 14.208], [-0.492, 2.933, 14.223], [-6.552, 8.84, 14.351], [-9.566, 11.939, 14.34], [-3.612, 8.718, 15.377], [-6.662, 11.768, 15.431], [2.313, 2.805, 15.372], [-0.655, 5.762, 15.307], [-5.514, 6.816, 15.622], [-8.569, 9.891, 15.651], [0.418, 0.889, 15.599], [-2.543, 3.857, 15.582], [-3.961, 11.437, 16.616], [-6.999, 14.479, 16.643], [1.984, 5.424, 16.558], [-0.994, 8.377, 16.551], [-5.966, 9.438, 17.033], [-8.994, 12.469, 17.034], [-0.004, 3.422, 16.988], [-2.996, 6.396, 16.977], [-3.529, 8.857, 18.008], [-6.543, 11.892, 18.046], [2.453, 2.881, 18.008], [-0.554, 5.862, 17.966], [-5.649, 6.746, 18.243], [-8.652, 9.773, 18.263], [0.345, 0.766, 18.227], [-2.667, 3.745, 18.218], [-4.491, 10.907, 19.356], [-7.537, 13.934, 19.367], [1.498, 4.933, 19.334], [-1.476, 7.912, 19.34], [-6.606, 8.797, 19.589], [-9.643, 11.821, 19.58], [-0.611, 2.813, 19.575], [-3.592, 5.803, 19.576], [-4.156, 8.244, 20.584], [-7.185, 11.246, 20.592], [1.831, 2.249, 20.584], [-1.149, 5.262, 20.581], [-6.162, 6.241, 20.981], [-9.187, 9.242, 20.984], [-0.169, 0.239, 20.967], [-3.156, 3.26, 20.973], [-4.605, 10.804, 21.983], [-7.628, 13.826, 21.989], [1.388, 4.812, 21.962], [-1.596, 7.804, 21.978], [-6.504, 8.903, 22.218], [-9.519, 11.919, 22.203], [-0.515, 2.922, 22.209], [-3.502, 5.913, 22.211], [-3.654, 8.751, 23.317], [-6.653, 11.773, 23.308], [2.358, 2.773, 23.317], [-0.648, 5.761, 23.343], [-5.55, 6.858, 23.574], [-8.546, 9.881, 23.555], [0.469, 0.876, 23.532], [-2.555, 3.877, 23.58], [-3.981, 11.446, 24.552], [-6.986, 14.472, 24.54], [2.039, 5.447, 24.513], [-0.996, 8.411, 24.57], [-5.993, 9.429, 24.972], [-9.001, 12.456, 24.943], [0.024, 3.441, 24.964], [-3.013, 6.392, 24.983], [-3.534, 8.845, 25.931], [-6.554, 11.91, 25.916], [2.503, 2.876, 25.939], [-0.592, 5.87, 25.987], [-5.631, 6.731, 26.221], [-8.671, 9.818, 26.201], [0.371, 0.815, 26.173], [-2.65, 3.735, 26.236]]}, "structure_relaxed_in_r2scan": {"lattice_angstrom": [[4.01, 4.01, 0.0], [-12.029, 12.029, 0.0], [4.952, -1.809, 43.007]], "species": ["Rh", "Rh", "Rh", "Rh", "Sn", "Sn", "Sn", "Sn", "Rh", "Rh", "Rh", "Rh", "Rh", "Rh", "Rh", "Rh", "Sn", "Sn", "Sn", "Sn", "Rh", "Rh", "Rh", "As", "As", "Rh", "As", "As", "Rh", "Rh", "As", "Ga", "Ga", "Ga", "Ga", "Ga", "Ga", "As", "As", "As", "As", "As", "As", "Ga", "Ga", "Ga", "Ga", "Ga", "Ga", "As", "As", "As", "As", "As", "As", "Ga", "Ga", "Ga", "Ga", "Ga", "Ga", "As", "As", "As", "As", "As", "As", "Ga", "Ga", "Ga", "Ga", "Ga", "Ga", "As", "As", "As", "As", "As", "As", "Ga", "Ga", "Ga", "Ga", "Ga", "Ga", "As", "As", "As", "As", "As", "As", "Ga", "Ga", "Ga", "Ga", "Ga", "Ga", "As", "As", "As", "As", "As", "As", "Ga", "Ga", "Ga", "Ga", "Ga", "Ga", "As", "As", "As", "As", "As", "As", "Ga", "Ga", "Ga", "Ga", "Ga", "Ga", "As", "Rh", "Rh", "Rh", "Sn", "Sn", "Sn", "Sn", "Rh", "Rh", "Rh", "Rh", "Rh", "Rh", "Rh", "Rh", "Sn", "Sn", "Sn", "Sn", "Rh", "Rh", "Rh", "Rh", "Rh", "Rh", "Rh", "Rh", "Sn", "Sn", "Sn", "Sn", "Rh", "Rh", "Rh", "Rh", "Rh", "Rh", "Rh", "Rh", "Sn", "Sn", "Sn", "Sn", "Rh", "Rh", "Rh", "Rh", "Rh", "Rh", "Rh", "Rh", "Sn", "Sn", "Sn", "Sn", "Rh", "Rh", "Rh", "Rh", "Rh", "Rh", "Rh", "Rh", "Sn", "Sn", "Sn", "Sn", "Rh", "Rh", "Rh", "Rh", "Rh", "Rh", "Rh", "Rh", "Sn", "Sn", "Sn", "Sn", "Rh", "Rh", "Rh", "Rh", "Rh", "Rh", "Rh", "Rh", "Sn", "Sn", "Sn", "Sn", "Rh", "Rh", "Rh", "Rh"], "cartesian_positions_angstrom": [[-3.402, 6.732, -15.858], [-9.501, 12.708, -15.774], [-0.403, 3.724, -15.759], [-6.486, 9.715, -15.692], [-7.602, 14.585, -15.461], [1.459, 5.639, -15.448], [-4.572, 11.582, -15.389], [-1.525, 8.648, -15.42], [-0.109, 1.022, -14.476], [-3.002, 4.117, -14.5], [-9.146, 10.085, -14.388], [-6.068, 7.088, -14.454], [1.877, 2.996, -14.045], [-0.985, 6.142, -13.976], [-7.163, 12.075, -13.976], [-4.116, 9.087, -13.821], [-3.49, 6.618, -13.33], [-9.754, 12.381, -13.212], [-6.684, 9.581, -13.097], [-0.606, 3.731, -13.151], [-1.243, 8.767, -12.679], [-4.443, 11.702, -12.65], [1.683, 5.825, -12.604], [3.196, 3.942, -12.357], [-6.123, 13.38, -12.272], [0.468, 1.81, -11.761], [-0.361, 6.743, -11.747], [-3.29, 9.772, -11.666], [-8.429, 13.85, -11.553], [-5.348, 8.515, -11.109], [-4.131, 6.241, -10.854], [-5.659, 10.84, -10.572], [-1.442, 1.974, -10.151], [-1.883, 6.017, -9.887], [1.876, 2.078, -9.783], [-6.868, 14.156, -9.707], [-2.107, 9.909, -9.482], [-6.002, 8.16, -8.649], [-1.92, 3.925, -8.62], [-6.084, 12.134, -8.543], [2.028, 4.136, -8.502], [-10.081, 12.064, -8.435], [-1.998, 7.852, -8.296], [-8.016, 8.087, -7.188], [0.021, 4.046, -7.113], [-8.064, 11.949, -7.067], [-3.9, 3.988, -7.08], [-4.102, 7.994, -7.058], [3.967, 4.031, -7.014], [-8.021, 9.989, -5.65], [-8.027, 14.002, -5.674], [-4.011, 5.993, -5.659], [-4.012, 10.064, -5.72], [0.004, 2.048, -5.654], [0.012, 6.01, -5.656], [-6.015, 6.015, -4.253], [-6.015, 10.024, -4.253], [-2.005, 2.005, -4.253], [-2.005, 6.015, -4.253], [-10.024, 10.024, -4.253], [-10.024, 14.034, -4.253], [-6.015, 8.019, -2.835], [-6.015, 12.029, -2.835], [-2.005, 4.01, -2.835], [-2.005, 8.019, -2.835], [-10.024, 12.029, -2.835], [2.005, 4.01, -2.835], [-4.01, 4.01, -1.418], [-4.01, 8.019, -1.418], [0.0, 0.0, -1.418], [0.0, 4.01, -1.418], [-8.019, 8.019, -1.418], [-8.019, 12.029, -1.418], [-4.01, 6.015, 0.0], [-4.01, 10.024, 0.0], [0.0, 2.005, 0.0], [0.0, 6.015, 0.0], [-8.019, 10.024, 0.0], [-8.019, 14.034, 0.0], [-2.005, 2.005, 1.418], [-2.005, 6.015, 1.418], [-10.024, 10.024, 1.418], [2.005, 2.005, 1.418], [-6.015, 6.015, 1.418], [-6.015, 10.024, 1.418], [-2.005, 4.01, 2.835], [-2.005, 8.019, 2.835], [-10.024, 12.029, 2.835], [2.005, 4.01, 2.835], [-6.015, 8.019, 2.835], [-6.015, 12.029, 2.835], [0.0, 0.0, 4.253], [0.0, 4.01, 4.253], [-8.019, 8.019, 4.253], [-8.019, 12.029, 4.253], [-4.01, 4.01, 4.253], [-4.01, 8.019, 4.253], [0.006, 2.02, 5.646], [-0.024, 5.992, 5.674], [-7.968, 10.029, 5.667], [-7.99, 14.044, 5.685], [-4.053, 6.033, 5.669], [-3.981, 10.003, 5.69], [-1.988, 2.078, 7.046], [-10.033, 13.987, 7.082], [-2.066, 5.982, 7.085], [-9.947, 10.138, 7.096], [-5.973, 9.938, 7.123], [-6.021, 6.031, 7.182], [-5.866, 12.028, 8.409], [-1.722, 7.959, 8.524], [2.03, 4.066, 8.464], [-2.323, 3.982, 8.534], [-10.241, 12.068, 8.581], [-6.14, 8.022, 8.701], [-8.027, 12.677, 9.371], [-3.913, 7.78, 9.587], [-0.177, 4.22, 9.488], [3.168, 3.336, 10.575], [0.187, 6.928, 10.497], [-5.691, 12.037, 10.869], [-3.575, 9.986, 10.994], [-1.822, 8.204, 11.098], [1.389, 4.901, 11.228], [-7.48, 13.723, 11.507], [-6.744, 8.781, 11.626], [-3.696, 5.818, 11.557], [-9.681, 11.712, 11.706], [-0.602, 2.693, 11.714], [-1.213, 5.418, 12.41], [1.876, 2.191, 12.591], [-7.161, 11.148, 12.641], [-4.289, 8.338, 12.578], [-0.164, 0.241, 12.931], [-3.078, 3.277, 12.873], [-6.16, 6.301, 12.951], [-9.113, 9.228, 12.983], [-1.602, 7.773, 13.858], [1.366, 4.791, 13.919], [-4.628, 10.793, 13.999], [-7.658, 13.796, 14.106], [-3.477, 5.837, 14.188], [-0.484, 2.898, 14.278], [-6.52, 8.872, 14.29], [-9.625, 11.928, 14.322], [-3.655, 8.698, 15.317], [-6.668, 11.727, 15.372], [2.276, 2.742, 15.373], [-0.691, 5.719, 15.305], [-5.527, 6.814, 15.596], [-8.578, 9.869, 15.614], [0.371, 0.836, 15.627], [-2.568, 3.818, 15.588], [-3.982, 11.409, 16.553], [-7.007, 14.437, 16.6], [1.95, 5.394, 16.554], [-1.012, 8.38, 16.505], [-6.001, 9.403, 17.02], [-9.014, 12.429, 17.04], [-0.028, 3.393, 17.027], [-3.015, 6.376, 16.99], [-3.544, 8.84, 17.951], [-6.555, 11.862, 17.995], [2.436, 2.854, 17.992], [-0.57, 5.85, 17.947], [-5.67, 6.735, 18.22], [-8.662, 9.742, 18.232], [0.319, 0.74, 18.25], [-2.688, 3.725, 18.226], [-4.473, 10.914, 19.321], [-7.522, 13.922, 19.338], [1.498, 4.931, 19.338], [-1.471, 7.932, 19.322], [-6.599, 8.802, 19.58], [-9.634, 11.807, 19.574], [-0.617, 2.808, 19.588], [-3.597, 5.811, 19.572], [-4.15, 8.249, 20.544], [-7.177, 11.243, 20.549], [1.826, 2.232, 20.555], [-1.161, 5.257, 20.549], [-6.159, 6.251, 20.99], [-9.182, 9.245, 20.986], [-0.174, 0.223, 20.987], [-3.17, 3.26, 20.996], [-4.598, 10.811, 21.952], [-7.617, 13.82, 21.963], [1.384, 4.811, 21.958], [-1.603, 7.813, 21.962], [-6.493, 8.915, 22.208], [-9.507, 11.921, 22.199], [-0.518, 2.916, 22.214], [-3.497, 5.922, 22.21], [-3.676, 8.738, 23.305], [-6.668, 11.747, 23.287], [2.35, 2.755, 23.288], [-0.669, 5.749, 23.318], [-5.562, 6.845, 23.581], [-8.562, 9.861, 23.556], [0.465, 0.86, 23.539], [-2.564, 3.875, 23.598], [-4.003, 11.426, 24.513], [-6.999, 14.455, 24.504], [2.033, 5.443, 24.495], [-1.012, 8.4, 24.537], [-6.003, 9.409, 24.978], [-9.004, 12.442, 24.968], [0.009, 3.429, 24.981], [-3.025, 6.4, 25.014], [-3.557, 8.853, 25.935], [-6.564, 11.886, 25.897], [2.479, 2.842, 25.911], [-0.583, 5.858, 25.962], [-5.675, 6.728, 26.211], [-8.678, 9.78, 26.189], [0.352, 0.767, 26.168], [-2.684, 3.726, 26.242]]}}], "notes_on_the_results": {"notes": ["the calculated gap is 0.2 to 0.4 eV narrower than the measured one"]}, "run_times": ["structure search with the learned potential PET-MAD, 2 runs (145 to 217 atoms): 585 to 1,088 s each on 16 vCPUs (AMD EPYC).", "r²SCAN relaxation in our DFT code (145 atoms): 241 s on 16 vCPUs (AMD EPYC).", "r²SCAN single point in our DFT code (145 atoms): 321 s on 60 vCPUs (AMD EPYC).", "r²SCAN relaxation in our DFT code (217 atoms): 422 s on 60 vCPUs (AMD EPYC).", "r²SCAN single point in our DFT code (217 atoms): 297 s on 60 vCPUs (AMD EPYC)."]}